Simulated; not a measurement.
{"formula": "Ti2NiSi2", "space_group": "P4/mbm", "property": "relaxed structure and formation energy", "method": {"name": "r²SCAN", "program": "dft", "known_error": "On alloys and other crystals with few anions or none in our tests, it missed measured formation enthalpies by 0.05 eV per atom and volumes by 1.5% on average. Its competing phases and elements may have used any of our builds. Put on one zero, their energies agreed within 0.13 meV per atom in nine of ten, but about one magnetic run in fifty ended in another state."}, "notes": ["A learned potential took the relaxation's first steps, and DFT finished it. No distortion of lower symmetry was looked for, except any that an order of spins or orbitals brings, so the crystal may be unstable against one.", "The hull is built from a list of measured and predicted phases of these elements, in the same method. Most of those were relaxed by a learned potential and then loosely by DFT, which in a few left the potential's cell as it was.", "In our tests the cohesive energies of 22 transition metals missed by 0.4 eV per atom on average, and a compound carries its elements' errors in proportion.", "The states at the Fermi level are averaged over about 0.1 eV.", "The formation energy is relative to ω-Ti (lower in r²SCAN than its usual form), ferromagnetic fcc Ni and diamond Si."], "structure": {"cell": {"a": 5.964, "c": 3.861}, "sites": [["Ti", "4g", 0.1677, 0.6677, 0], ["Ni", "2b", 0, 0, 0.5], ["Si", "4h", 0.3617, 0.8617, 0.5]], "relaxed_in": "r²SCAN", "before_relaxation": {"source": "a calculated one from the Alexandria database", "space_group": "P4/mbm", "cell": {"a": 6.013, "c": 3.868}, "sites": [["Ti", "4g", 0.1679, 0.6679, 0], ["Ni", "2b", 0, 0, 0.5], ["Si", "4h", 0.3621, 0.8621, 0.5]]}}, "values": {"formation_energy_eV_per_atom": -0.763, "energy_above_hull_meV_per_atom": 75, "cohesive_energy_eV_per_atom": 5.43, "band_gap_eV": 0.0, "states_at_fermi_level_per_eV_per_atom": 0.51, "unenhanced_sommerfeld_coefficient_mJ_per_K2_per_mol_of_atoms": 1.2, "density_g_per_cm3": 5.09, "volume_Å3_per_atom": 13.73, "magnetic_order": "none", "dimensions_of_bonding": 3, "is_polar": false, "nearest_neighbours_Å": {"Ni–Si": 2.31, "Ti–Si": 2.53}, "neighbours": {"Ti": "6 Si (2 at 2.53 and 4 at 2.66 Å), 5 Ti (1 at 2.83 and 4 at 3.14 Å) and 4 Ni at 2.94 Å", "Ni": "4 Si at 2.31 Å and 8 Ti at 2.94 Å [cuboctahedron]", "Si": "2 Ni at 2.31 Å, 1 Si at 2.33 Å and 6 Ti (2 at 2.53 and 4 at 2.66 Å)"}, "shortest_distances_of_other_pairs_Å": {"Ni–Ni": 3.86}, "lowest_mixture_of_other_formulas": [{"formula": "TiNiSi", "space_group": "Pnma", "share_of_atoms": 0.6, "formation_energy_eV_per_atom": -0.867, "structure_is_from": "the Materials Project"}, {"formula": "TiSi", "space_group": "Pnma", "share_of_atoms": 0.4, "formation_energy_eV_per_atom": -0.796, "structure_is_from": "the Materials Project"}], "energy_above_that_mixture_meV_per_atom": 75}, "notes_on_the_results": {"notes": ["Another structure of this formula, one from Alexandria in space group C2/m, lies 43 meV per atom below the crystal. That structure has a formation energy of −0.806 eV per atom and 13.8 Å³ per atom, and is listed with 10 atoms in its primitive cell. On its own mesh of k-points, that structure's gap is zero in r²SCAN.", "No lower state came from starting with parallel or opposed spins."]}, "run_times": {"relaxation_and_ground_state": ["The learned potential PET-OMat, first guess at the structure, which DFT may not use (10 atoms): 8 s on 4 vCPUs (AMD EPYC).", "r²SCAN single point, 10 runs: from 6 s (10 atoms, 216 k-points, light settings) to 26 s (20 atoms, 108 k-points, spin-polarised, light settings) on 4 vCPUs (Intel Xeon), summing to 2.5 min.", "r²SCAN single point (20 atoms, 108 k-points, spin-polarised, light settings): 12 s on 16 vCPUs (Intel Xeon).", "r²SCAN relaxation (10 atoms, 300 k-points, 6 steps): 9 s on 16 vCPUs (Intel Xeon).", "r²SCAN single point with band energies (10 atoms, 320 k-points, bands at 165 k-points): 16 s on 16 vCPUs (Intel Xeon).", "Together these used 21 vCPU-minutes."]}}